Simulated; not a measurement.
{"formula": "CaGe4O9", "space_group": "C2", "property": "relaxed structure and formation energy", "method": {"name": "r²SCAN", "program": "dft", "known_error": "On oxides and halides in our tests, it missed measured formation enthalpies by 0.07 eV per atom and volumes by 1% on average. Its competing phases and elements may have used one too. Put on one zero, their energies agreed within 0.13 meV per atom in nine of ten, but about one magnetic run in fifty ended in another state."}, "notes": ["A learned potential took the relaxation's first steps, and DFT finished it. No distortion of lower symmetry was looked for, except any that an order of spins or orbitals brings, so the crystal may be unstable against one.", "The hull is built from a list of measured and predicted phases of these elements, in the same method. Most of those were relaxed by a learned potential and then loosely by DFT, which in a few left the potential's cell as it was.", "A label such as Ge1 counts that element's sites, in the structure's order.", "The formation energy is relative to fcc Ca, diamond Ge and O₂ molecules.", "Our list of phases has no other structure of this formula, so none was compared.", "The gap in r²SCAN is typically 20 to 30% too narrow, by our tests."], "values": {"formation_energy_eV_per_atom": -2.058, "energy_above_hull_meV_per_atom": 27, "cohesive_energy_eV_per_atom": 5.14, "band_gap_eV": 3.99, "gap_is_direct": false, "least_direct_gap_eV": 4.01, "density_g_per_cm3": 4.65, "volume_Å3_per_atom": 12.12, "magnetic_order": "none", "dimensions_of_bonding": 3, "is_polar": true, "nearest_neighbours_Å": {"Ge–O": 1.74, "Ca–O": 2.39}, "neighbours": {"Ca": "7 O at 2.39 to 2.57 Å [2 more O at 3.27 Å]", "Ge1": "6 O (2 at 1.87, 2 at 1.89 and 2 at 1.92 Å) [GeO₆ octahedron, angles 82 to 98°]", "Ge2 and Ge3": "4 O at 1.74 to 1.78 Å [GeO₄, with angles of 97 to 134°]", "O1, O2, O3 and O4": "2 Ge at 1.75 to 1.92 Å (114 to 138° apart) and 1 Ca at 2.39 to 2.57 Å", "O5": "2 Ge at 1.74 and 1.87 Å (121° apart)"}, "shortest_distances_of_other_pairs_Å": {"Ge–Ge": 3.06, "Ca–Ge": 3.33}, "lowest_mixture_of_other_formulas": [{"formula": "CaGe2O5", "space_group": "Pbam", "share_of_atoms": 0.571, "formation_energy_eV_per_atom": -2.285, "structure_is_from": "the Materials Project"}, {"formula": "GeO2", "space_group": "P4_2/mnm", "share_of_atoms": 0.429, "formation_energy_eV_per_atom": -1.818, "structure_is_from": "the Materials Project"}], "energy_above_that_mixture_meV_per_atom": 27}, "measured": ["Measured on CaGe4O9 (hexagonal): density 4.61 g/cm³."], "structure": {"cell": {"a": 7.208, "b": 11.119, "c": 4.715, "beta": 116.13}, "sites": [["Ca", "2a", 0, 0, 0], ["Ge", "2a", 0, 0.6865, 0], ["Ge", "2b", 0, 0.5105, 0.5], ["Ge", "4c", 0.2249, 0.286, 0.3173], ["O", "2a", 0, 0.2295, 0], ["O", "4c", 0.1051, 0.8168, 0.8467], ["O", "4c", 0.1441, 0.5718, 0.8755], ["O", "4c", 0.2017, 0.4211, 0.4918], ["O", "4c", 0.2218, 0.6731, 0.4023]], "relaxed_in": "r²SCAN", "before_relaxation": {"source": "a calculated one from the Open Quantum Materials Database", "space_group": "C2", "cell": {"a": 7.198, "b": 11.149, "c": 4.712, "beta": 115.98}, "sites": [["Ca", "2a", 0, 0, 0], ["Ge", "2a", 0, 0.6852, 0], ["Ge", "2b", 0, 0.5099, 0.5], ["Ge", "4c", 0.2251, 0.2845, 0.319], ["O", "2a", 0, 0.2265, 0], ["O", "4c", 0.1032, 0.8168, 0.8446], ["O", "4c", 0.1473, 0.5697, 0.8796], ["O", "4c", 0.2043, 0.4203, 0.4947], ["O", "4c", 0.2248, 0.6692, 0.4039]]}}, "notes_on_the_results": {"notes": ["Through its 7 O, Ca shares edges with 3 Ge, and corners with 8 Ge. Through its 6 O, Ge1 shares an edge with 1 Ca, and corners with 2 Ca and 6 Ge (Ge–O–Ge 114 to 121°). Through its 4 O, Ge2 shares edges with 2 Ca, and corners with 4 Ge (Ge–O–Ge 114 to 138°). Through its 4 O, Ge3 shares corners with 3 Ca and 4 Ge (Ge–O–Ge 119 to 138°).", "The CaGe₂O₅ in the mixture lies 2 meV per atom below a measured form, which is in space group P-1 (COD 8103645).", "The relaxed crystal is itself among the listed phases, one from OQMD.", "No moments survive from a start with parallel spins.", "The band gap is indirect, from a point near k = (0.45, 0, 0.31) to Γ. The least direct gap lies at Γ. Here k is in the reciprocal axes of the conventional cell."]}, "run_times": {"relaxation_and_ground_state": ["The learned potential PET-MAD, first guess at the structure, which DFT may not use (14 atoms): 12 s on 4 vCPUs (AMD EPYC).", "r²SCAN single point, 2 runs (14 atoms): 24 s (60 k-points, spin-polarised) and 28 s (240 k-points) on 4 vCPUs (Intel Xeon 6975P-C).", "r²SCAN relaxation (14 atoms, 60 k-points, 5 steps): 11 s on 4 vCPUs (Intel Xeon 6975P-C).", "r²SCAN single point with band energies, 2 runs (14 atoms, 60 k-points): 13 s (bands at 28 k-points) and 44 s (bands at 105 k-points) on 4 vCPUs (Intel Xeon).", "Together these used 8.8 vCPU-minutes."]}}